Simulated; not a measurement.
{"formula": "MnNb2Te6", "space_group": "C2/m", "property": "surface energy and work function", "of": {"face": "(2 0 -1)", "termination": "Te, with 2 Te at 0.51 Å beneath it as cut"}, "method": {"name": "r²SCAN+rVV10 on a slab", "program": "dft", "known_error": "In our r²SCAN tests on four faces of Fe and Ni, work functions were 0.25 to 1.0 eV too low, and Fe's mean surface energy matched measurement; other magnets' are untested."}, "notes": ["The slab was started in the crystal's magnetic order, and no other was tried at the face.", "The surface stress is rough: in our test on one face of a metal, it went from 0.8 to 1.9 N/m with the mesh and the thickness.", "Layers, chains or molecules can stay where the learned potential left them, with forces under the limit, so the outer atoms' moves are unsure.", "The moments are sizes, for each element's outermost atoms, however deep those lie. Each is within a sphere whose radius is about 0.4 of its atom's shortest bond, so a change in that bond at the face changes the value by that alone.", "The cut breaks no bond between nearest neighbours.", "The slab is bare and stoichiometric. A learned potential (PET-OMat) chose its cut and starting positions, from which r²SCAN+rVV10 relaxed it. A reconstruction may have been missed, and no other thickness was tried.", "The values leave out spin–orbit coupling.", "The remaining notes are on the crystal's structure and ground state.", "A non-collinear magnetic order, of which none was calculated, may be lower.", "r²SCAN+rVV10 can give a metal moments that are too large, or that the real one lacks, and can choose the wrong order."], "caution": "The crystal's structure or ground state is in some doubt; see the notes after the results.", "values": {"surface_energy_J_per_m2": 0.23, "cleavage_energy_meV_per_A2": 28.7, "work_function_eV": 5.15, "tensile_surface_stress_averaged_over_directions_N_per_m": 0.7, "outer_atoms_move_out_from_slab_middle_A": {"Te": -0.01}, "moment_within_spheres_of_topmost_atoms_μB": {"Mn": 3.51}, "their_moment_within_spheres_in_the_crystal_μB": {"Mn": 3.5}}, "structure": {"cell": {"a": 14.665, "b": 3.65, "c": 9.338, "beta": 106.23}, "sites": [["Mn", "2a", 0, 0, 0], ["Nb", "4i", 0.3109, 0, 0.6304], ["Te", "4i", 0.0351, 0, 0.3008], ["Te", "4i", 0.3257, 0, 0.3413], ["Te", "4i", 0.3601, 0, 0.9538]], "relaxed_in": "r²SCAN+rVV10", "starting_structure": "a calculated one from the Alexandria database", "slab": {"atoms": 72, "thickness_A": 13.0, "surface_cell": {"a": 11.52, "b": 13.63, "gamma": 109.6}}}, "ground_state": {"method": "r²SCAN+rVV10", "program": "dft", "energy_above_hull_meV_per_atom": 28, "magnetic_order": "antiferromagnetic"}, "notes_on_the_results": {"notes": ["The remaining notes are on the crystal's structure and ground state.", "In its magnetic order, a distortion shifts atoms by up to 0.03 Å, which is averaged out in the structure that is given."]}, "run_times": {"this_property": ["The learned potential PET-OMat, first guess at the structure, which DFT may not use (36 atoms): 12 s on 4 vCPUs (Intel Xeon).", "The learned potential PET-OMat, screening and relaxations of candidate slabs (at most 96 atoms, 4 faces): 3.1 min on 16 vCPUs (AMD EPYC).", "r²SCAN+rVV10 relaxation in a fixed cell (72 atoms, 12 k-points, spin-polarised, cell with vacuum, 8 steps): 14 min on 16 vCPUs (Intel Xeon).", "r²SCAN+rVV10 single point (72 atoms, 20 k-points, spin-polarised, cell with vacuum): 26 min on 16 vCPUs (Intel Xeon).", "r²SCAN+rVV10 single point (36 atoms, 200 k-points, spin-polarised): 6.0 min on 16 vCPUs (AMD EPYC).", "Together these used 13 vCPU-hours."]}}